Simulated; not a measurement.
{"formula": "SnO", "space_group": "I4/m", "property": "effective masses", "method": {"name": "r²SCAN+rVV10 without spin–orbit coupling or phonons, as the bare bands' conductivity masses, averaged over each edge's carriers at 300 K", "program": "The DFT code and BoltzTraP2 26.3.1", "known_error": "In our tests against HSE06 with spin–orbit coupling, r²SCAN's mean masses were 8% off for the electrons of 12 semiconductors and 13% off for the holes of nine, which were mostly too light."}, "notes": ["A carrier's mass is the harmonic mean over directions.", "The distance to the next band is the least at one k-point, among the states within 0.1 eV of the edge.", "Coordinates of k are in the reciprocal axes of the conventional cell.", "The remaining notes are on the crystal's structure and ground state.", "The gap in r²SCAN+rVV10 is typically 20 to 30% too narrow, by our tests."], "caution": "The crystal's structure or ground state is in some doubt; see the notes after the results.", "values": {"electron_mass_mₑ": 0.81, "electron_masses_by_direction_mₑ": {"in the ab plane": 3.8, "along c": 0.31}, "electron_density_of_states_mass_mₑ": 4.0, "effective_density_of_conduction_states_at_300_K_per_cm3": 2e+20, "conduction_bottom_at": "near k = (0.5, 0.17, 0.5)", "distance_to_the_next_conduction_band_eV": 0.52, "hole_mass_mₑ": 0.89, "hole_masses_by_direction_mₑ": {"in the ab plane": 1.0, "along c": 0.69}, "hole_density_of_states_mass_mₑ": 1.5, "effective_density_of_valence_states_at_300_K_per_cm3": 4.5e+19, "valence_top_at": "near k = (0, 0, 0.44)", "distance_to_the_next_valence_band_eV": 0.99}, "structure": {"cell": {"a": 10.251, "c": 3.256}, "sites": [["Sn", "8h", 0.0548, 0.2678, 0], ["O", "8h", 0.1217, 0.6287, 0]], "relaxed_in": "r²SCAN+rVV10", "starting_structure": "a calculated one from the Alexandria database"}, "ground_state": {"method": "r²SCAN+rVV10", "program": "dft", "energy_above_hull_meV_per_atom": 162, "magnetic_order": "none"}, "notes_on_the_results": {"notes": ["The remaining notes are on the crystal's structure and ground state.", "Another structure of this formula, a measured one (COD 1100021) in space group P4/nmm, lies 123 meV per atom below the crystal."]}, "run_times": {"this_property": ["r²SCAN+rVV10 single point with band energies, 2 runs (8 atoms, 81 k-points): 6 s (bands at 1 k-point) and 10 s (bands at 53 k-points) on 4 vCPUs (AMD EPYC).", "r²SCAN+rVV10 single point with band energies, 5 runs (8 atoms, 81 k-points): from 6 s (bands at 257 k-points) to 8 s (bands at 320 k-points) on 16 vCPUs (AMD EPYC), summing to 35 s.", "BoltzTraP2, band interpolation and Boltzmann transport (8 atoms, 2 bands, 739 irreducible k-points): 22 s on 4 vCPUs (AMD EPYC).", "Together these used 12 vCPU-minutes."]}}